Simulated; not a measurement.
{"property": "how strain changes a hop's barrier", "host": "zinc-blende ZnTe", "formula": "ZnTe", "defect": "Se on a site of Te paired with a vacancy of Te", "symbol": "Se_Te–v_Te", "method": "Plane-wave PAW DFT, in a supercell of 256 sites with one k-point away from Γ, Gaussian smearing of 0.01 eV and no symmetry, at 0 K and without vibrations, dispersion or spin–orbit coupling. The starts are the lowest form and the highest saddle of the lowest path for long-range travel that a search with elastic bands had found in r²SCAN, without strain and with an older build. That path keeps the vacancy within 6.0 Å of the guest. r²SCAN relaxed the atoms to 0.005 eV/Å without strain, and to 0.01 at each strain of the series. The saddle, to twice those forces, came from a minimum-mode search that tested its curvature and order once but not its ends, and was mostly followed by relaxations across that mode and our own Newton steps along it. HSE06 and PBEsol each moved the atoms again, without strain. Each method has its own lattice and elastic constants, and its cutoff's middle is 450 eV in r²SCAN, 390 eV in HSE06 and 390 eV in PBEsol. Each relaxed cell was searched for lower electronic states. A strained one starts from the unstrained structure and magnetic order, so another form may come lower under strain. Dipoles come from the stress less the perfect supercell's, averaged over the defect's own symmetry.", "known_error": "This kind missed its check against measurements. The main methods missed five measured migration volumes, all small, by 93% of their mean size on average. Only one was in a host with a gap, germanium, where r²SCAN has the right sign but over twice the size. No saddle's anisotropy was checked. A migration volume can depend on the supercell's size, mostly in oxides and Ge. In r²SCAN a larger supercell changed 13 of 77 migration volumes by over 10% and 0.5 Å³, with a median of 19% among those. Ten of them were among the 32 in oxides, and two among the five in Ge.", "definitions": "Strain and stress are positive in tension. The conventional cell's a lies along x and its b in the plane of x and y, and tensors are listed as xx, yy, zz, yz, xz and xy. The elastic dipole is minus the formation energy's slope in the strain, with the atoms' chemical potentials fixed. The relaxation volume is that energy's slope in the pressure, where 1 Å³ is 6.24 meV/GPa. It's the crystal's change of volume at a fixed number of sites. An atom's listed neighbours are only its nearest, and may leave out bonds that are over about a tenth longer. So these volumes and the series leave out the new site that a vacancy's atom may take elsewhere, which its formation volume and enthalpy would include. The barrier is the saddle's energy over the lowest form's, which needn't lie beside it, and leaves out the defect's formation. The migration dipole is the saddle's less the mean over the lowest form's orientations, and a positive migration volume means that pressure raises the barrier. Under biaxial strain the crystal is a film on the named plane with a free face, and under uniaxial stress a bar along the named direction with free sides, both by linear elasticity. Slopes are for the printed orientation under each equivalent plane or direction. The series takes at each sign the one that lowers the energy most, as if the defect could turn, and does so for the form and the saddle separately, so it gives the easiest copy of this hop, which needn't be enough for long-range travel. The barrier's slopes hold only while a strain splits the lowest form's orientations by less than kT.", "notes": ["Another form lay within 0.15 eV of the lowest, and could fall below it under strain.", "This charge needn't be the stable one at a given Fermi level.", "The series changes the barrier by more than the margin at which the search met another saddle on this path. No such rival was strained, so at the larger strains this needn't be the barrier to travel.", "At a biaxial strain of -2% in r²SCAN, the saddle may have changed its form, as an atom moved 0.35 Å."], "host_crystal": {"space_group": "F-43m", "a_b_c_Å": {"r²SCAN": [6.114, 6.114, 6.114], "HSE06": [6.146, 6.146, 6.146], "PBEsol": [6.066, 6.066, 6.066]}, "volume_per_atom_Å3": {"r²SCAN": 28.57, "HSE06": 29.02, "PBEsol": 27.9}, "bulk_modulus_GPa": {"r²SCAN": 50, "HSE06": 48, "PBEsol": 50}, "elastic_constants_in_r²SCAN_GPa": {"C11": 72, "C12": 39, "C44": 34}, "band_gap_eV": {"r²SCAN": 1.8, "HSE06": 2.16, "PBEsol": 1.24}, "gap_under_pressure_meV_per_GPa": {"r²SCAN": 101.0, "HSE06": 109.3, "PBEsol": 94.1}}, "lowest_form": {"charge": 0, "net_spin_μB": 0, "structure_in_r²SCAN": {"point_group_within_0.04_Å": "1", "in_words": "One Se has 4 Zn at 2.41 to 2.55 Å, and lies on a site of Te, which in the perfect crystal has 4 neighbours at a mean 2.65 Å. A site of Te, which in the perfect crystal has 4 neighbours at a mean 2.65 Å, is empty, with 2 Zn at 1.88 to 1.94 Å and 2 Zn at 3.17 to 3.26 Å from its middle. The host's other largest moves are Zn by 0.98 Å, Zn by 0.86 Å, Zn by 0.63 Å and Zn by 0.52 Å.", "nearest_atoms_Å": ["Se -1.56 -1.55 -0.01", "Zn 3.02 2.40 0.84", "Zn 2.99 0.63 -0.92", "Zn -0.39 -0.40 1.76", "Zn -3.01 -0.05 -1.41", "Zn -3.00 -3.00 1.47", "Zn 0.02 -2.92 -1.48", "Zn -0.27 3.39 -1.82"]}, "Bader_charges_and_volumes_in_r²SCAN": "Se -0.83 e and 33.7 Å³; the perfect host's Te -0.61 e and 40.1 Å³; the perfect host's Zn +0.61 e and 17.0 Å³", "elastic_dipole_eV": {"r²SCAN": [-5.9, -8.8, -9.8, -3.8, -0.4, 0.4], "HSE06": [-5.2, -8.0, -8.9, -3.8, -0.4, 0.3], "PBEsol": [-7.1, -9.9, -10.7, -3.7, -0.3, 0.6]}, "relaxation_volume_Å3": {"r²SCAN": -26.3, "HSE06": -24.9, "PBEsol": -29.4}}, "saddle": {"charge": 0, "net_spin_μB": 0, "structure_in_r²SCAN": {"point_group_within_0.04_Å": "1", "in_words": "One Se has 4 Zn at 2.46 to 2.53 Å, and lies 0.31 Å from a site of Te, which in the perfect crystal has 4 neighbours at a mean 2.65 Å. One Te lies between the sites, with 3 Zn at 2.55 to 2.71 Å. One Zn lies between the sites, with 3 Te at 2.55 to 2.69 Å and 1 Zn at 2.59 Å. A site of Te, which in the perfect crystal has 4 neighbours at a mean 2.65 Å, is empty, with 1 Zn at 2.37 Å, 1 Zn at 2.64 Å and 1 Zn at 2.79 Å from its middle. A site of Zn, which in the perfect crystal has 4 neighbours at a mean 2.65 Å, is empty, with 2 Te at 2.65 to 2.71 Å from its middle. A site of Te, which in the perfect crystal has 4 neighbours at a mean 2.65 Å, is empty, with 1 Zn at 2.23 Å, 1 Zn at 2.58 Å and 1 Zn at 3.25 Å from its middle. The host's other largest moves are Zn by 0.96 Å, Zn by 0.61 Å, Zn by 0.50 Å and Zn by 0.39 Å.", "nearest_atoms_Å": ["Se -3.32 -1.52 1.05", "Te -0.41 0.52 0.09", "Zn 2.08 0.91 0.42", "Zn -1.69 -2.13 -0.80", "Zn 1.71 2.75 2.20", "Zn -4.63 -3.01 2.50", "Zn -4.69 -0.05 -0.39", "Zn -1.69 -0.17 2.35", "Zn -1.73 -0.08 -3.29", "Zn -1.57 2.86 -0.62", "Te 3.17 1.59 -1.95", "Te 3.19 -1.43 1.08", "Zn 1.95 -3.35 -3.90"]}, "Bader_charges_and_volumes_in_r²SCAN": "Se -0.84 e and 31.7 Å³; Te -0.51 e and 40.5 Å³; Zn +0.43 e and 18.2 Å³", "elastic_dipole_eV": {"r²SCAN": [1.6, -11.9, -9.8, 0.2, 2.8, 1.7], "HSE06": [2.0, -10.2, -8.0, -0.2, 2.2, 1.1], "PBEsol": [-0.1, -12.8, -11.8, 0.7, 2.2, 1.8]}, "relaxation_volume_Å3": {"r²SCAN": -21.6, "HSE06": -18.2, "PBEsol": -26.2}}, "hop": {"largest_moves_between_its_ends": "Te by (-0.1, 2.8, 2.8) Å, Zn by (-0.2, -0.9, 0.9) Å and Zn by (0.0, 0.7, 0.8) Å", "barrier_eV": {"r²SCAN": 2.05, "HSE06": 2.1, "PBEsol": 1.76}, "migration_dipole_eV": {"r²SCAN": [9.7, -3.7, -1.6, 0.2, 2.8, 1.7], "HSE06": [9.4, -2.9, -0.7, -0.2, 2.2, 1.1], "PBEsol": [9.1, -3.6, -2.6, 0.7, 2.2, 1.8]}, "migration_volume_Å3": {"r²SCAN": 4.7, "HSE06": 6.6, "PBEsol": 3.2}, "slopes_of_the_barrier": {"meV_per_%_of_biaxial_strain": {"(0 0 1)": {"r²SCAN": -78, "HSE06": -72, "PBEsol": -84}, "(0 1 0)": {"r²SCAN": -121, "HSE06": -118, "PBEsol": -106}, "(1 0 0)": {"r²SCAN": 159, "HSE06": 136, "PBEsol": 164}}, "meV_per_%_of_strain_under_uniaxial_stress": {"[1 1 0]": {"r²SCAN": -56, "HSE06": -47, "PBEsol": -60}, "[1 -1 0]": {"r²SCAN": -22, "HSE06": -24, "PBEsol": -23}, "[1 0 -1]": {"r²SCAN": -32, "HSE06": -36, "PBEsol": -29}, "[0 1 1]": {"r²SCAN": 77, "HSE06": 68, "PBEsol": 74}, "[0 1 -1]": {"r²SCAN": 81, "HSE06": 65, "PBEsol": 87}, "[1 0 1]": {"r²SCAN": -88, "HSE06": -80, "PBEsol": -75}}}, "classical_rates_with_an_assumed_prefactor_of_1e13_per_s": {"at_400_°C": {"log10_of_hops_per_s": {"r²SCAN": -2.3, "HSE06": -2.7, "PBEsol": -0.2}, "factor_at_1_GPa_of_pressure": {"r²SCAN": 0.6, "HSE06": 0.49, "PBEsol": 0.71}, "range_of_the_methods_in_decades": 2.5}}}, "agreement_of_the_methods": "Each of the defect's volumes and slopes has 3 methods. Of the 12 that aren't close to zero, they agree on every sign, and their range is a median 16% of the largest size.", "series_in_r²SCAN": {"hydrostatic_pressure": {"volume_change_%": [-1.5, 0.0, 1.5], "pressure_GPa": [0.77, 0.0, -0.72], "lowest_form": {"change_in_formation_energy_meV": [-135, 0, 108], "mean_distance_from_Se_to_its_4_nearest_Zn_Å": [2.488, 2.501, 2.515], "mean_distance_from_an_empty_site_of_Te_to_its_neighbours_Å": [2.505, 2.564, 2.632]}, "saddle": {"change_in_formation_energy_meV": [-117, 0, 83], "mean_distance_from_Se_to_its_4_nearest_Zn_Å": [2.476, 2.487, 2.498], "mean_distance_from_an_empty_site_of_Te_to_its_neighbours_less_any_that_has_left_its_site_Å": [2.6, 2.644, 2.693]}, "barrier_eV": [2.066, 2.048, 2.023]}, "biaxial_strain_on_(0 0 1)_unless_another_is_named": {"strain_%": [-2.0, -1.0, 0.0, 1.0, 2.0], "stress_GPa": [-1.47, -0.71, 0.0, 0.66, 1.27], "volume_change_per_unit_strain": 0.91, "lowest_form": {"plane": ["(1 0 0)", "(1 0 0)", null, "(0 0 1)", "(0 0 1)"], "change_in_formation_energy_meV": [-290, -134, 0, 34, 53], "mean_distance_from_Se_to_its_4_nearest_Zn_Å": [2.483, 2.492, 2.501, 2.508, 2.514], "mean_distance_from_an_empty_site_of_Te_to_its_neighbours_Å": [2.524, 2.541, 2.564, 2.606, 2.648]}, "saddle": {"plane": ["(1 0 0)", "(1 0 0)", null, "(0 1 0)", "(0 1 0)"], "change_in_formation_energy_meV": [-559, -260, 0, -55, -126], "mean_distance_from_Se_to_its_4_nearest_Zn_Å": [2.472, 2.479, 2.487, 2.496, 2.506], "mean_distance_from_an_empty_site_of_Te_to_its_neighbours_less_any_that_has_left_its_site_Å": [2.596, 2.613, 2.644, 2.672, 2.695]}, "barrier_eV": [1.778, 1.922, 2.048, 1.958, 1.869]}, "uniaxial_stress_along_[1 1 0]_unless_another_is_named": {"strain_%": [-1.0, 0.0, 1.0], "stress_GPa": [-0.69, 0.0, 0.66], "volume_change_per_unit_strain": 0.45, "lowest_form": {"direction": ["[0 1 1]", null, "[1 1 0]"], "change_in_formation_energy_meV": [-104, 0, 9], "mean_distance_from_Se_to_its_4_nearest_Zn_Å": [2.497, 2.501, 2.504], "mean_distance_from_an_empty_site_of_Te_to_its_neighbours_Å": [2.553, 2.564, 2.59]}, "saddle": {"direction": ["[0 1 -1]", null, "[1 0 1]"], "change_in_formation_energy_meV": [-131, 0, -56], "mean_distance_from_Se_to_its_4_nearest_Zn_Å": [2.482, 2.487, 2.492], "mean_distance_from_an_empty_site_of_Te_to_its_neighbours_less_any_that_has_left_its_site_Å": [2.624, 2.644, 2.66]}, "barrier_eV": [2.021, 2.048, 1.982]}}, "run_times": ["r²SCAN relaxation and search for lower states of the perfect supercell, in the DFT code (256 atoms): 494 s on 32 vCPUs (AMD EPYC).", "r²SCAN relaxation and search for lower states, in the DFT code (255 atoms): 721 s on 32 vCPUs (AMD EPYC 9755).", "r²SCAN relaxations and searches for lower states under strain of the perfect supercell, in the DFT code, 8 runs (256 atoms): 1,006 to 2,238 s each on 32 vCPUs (AMD EPYC 9755, Intel Xeon 6975P-C).", "r²SCAN relaxations and searches for lower states under strain, in the DFT code (255 atoms): 6,668 s on 32 vCPUs (AMD EPYC 9755).", "r²SCAN saddle search and search for lower states, in the DFT code (255 atoms): 4,682 s on 32 vCPUs (AMD EPYC 9755).", "r²SCAN saddle searches and searches for lower states under strain, in the DFT code (255 atoms): 24,407 s on 32 vCPUs (Intel Xeon 6975P-C).", "HSE06 relaxation and search for lower states of the perfect supercell, in the DFT code (256 atoms): 110 s on one H100.", "HSE06 relaxation and search for lower states, in the DFT code (255 atoms): 129 s on one H100.", "HSE06 saddle search and search for lower states, in the DFT code (255 atoms): 1,212 s on one H100.", "PBEsol relaxation and search for lower states of the perfect supercell, in the DFT code (256 atoms): 418 s on 32 vCPUs (AMD EPYC 9755).", "PBEsol relaxation and search for lower states, in the DFT code (255 atoms): 436 s on 32 vCPUs (Intel Xeon 6975P-C).", "PBEsol saddle search and search for lower states, in the DFT code (255 atoms): 2,534 s on 32 vCPUs (AMD EPYC 9755)."]}